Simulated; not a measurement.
{"formula": "NbCrFe", "space_group": "Imma", "property": "Bader charges", "method": {"name": "r²SCAN, with Bader's analysis of the density", "program": "our DFT code", "known_error": "In our tests on over 100 crystals, our DFT code's and VASP's mean charges of an element differed by 0.01 e in the median, and by about 0.3 e at most, in perchlorates, where our DFT code's match a calculation with all the electrons."}, "notes": ["Sites are numbered by element in the order of the structure's list, and are given only where an element's atoms differ by 0.05 e or more.", "A range is over the atoms of one site, which the magnetic order or its distortion makes unlike.", "A Bader charge is not an oxidation state: in a salt it's usually smaller, and in an alloy it also counts how the atoms share the space.", "Our own script averages the atoms' charges, and gives any maximum of the density on a bond between two like atoms of a non-metal or metalloid to those atoms.", "Electrons between the atoms, as in an electride, count as an atom's unless the density has a maximum there.", "The remaining notes are on the crystal's structure and ground state.", "r²SCAN puts the magnetic metals Cr, Fe and Co too low in energy beside many of their compounds, so one that has been made can seem unstable, most of all where that element is among its competing phases.", "r²SCAN can give a metal moments that are too large, or that the real one lacks, and can choose the wrong order."], "caution": "The crystal's structure or ground state is in some doubt; see the notes after the results.", "structure": {"cell": {"a": 4.797, "b": 4.864, "c": 7.037}, "sites": [["Nb", "4e", 0, 0.25, 0.6237], ["Cr", "4c", 0.25, 0.25, 0.25], ["Fe", "4a", 0, 0, 0]], "relaxed_in": "r²SCAN", "starting_structure": "a calculated one from the Alexandria database"}, "values": {"mean_charges_e": {"Nb": 0.78, "Cr": -0.15, "Fe": -0.63}, "charges_of_unlike_sites_e": {"Cr": {"from": -0.19, "to": -0.11}}, "mean_basin_volumes_Å3": {"Nb": 15.0, "Cr": 12.6, "Fe": 13.5}}, "ground_state": {"method": "r²SCAN", "program": "our DFT code", "energy_above_hull_meV_per_atom": 108, "magnetic_order": "antiferromagnetic"}, "notes_on_the_results": {"notes": ["The remaining notes are on the crystal's structure and ground state.", "Another structure of this formula, one from the Materials Project in space group Amm2, lies 7 meV per atom below the crystal.", "In its magnetic order, a distortion strains the crystal by up to 1.5%, which is averaged out in the structure that is given."]}, "run_times": {"this_property": ["Our DFT code, r²SCAN single point with Bader charges (12 atoms, 540 k-points, spin-polarised): 78 s on 16 vCPUs (Intel Xeon)."]}}